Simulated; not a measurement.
{"formula": "Rb2AgBaCl5", "space_group": "Cmc2_1", "property": "refractive index and optical absorption", "method": {"name": "r²SCAN+rVV10 by independent particles, moved to HSE06's gap, without excitons, local fields, phonons or spin–orbit coupling", "program": "dft", "known_error": "In our tests on 54 crystals with direct gaps over 1.2 eV, it missed the refractive index measured below the gap by 3% on average, while Abbe numbers were about a quarter too high, and absorption near the edge was often only half the measured."}, "notes": ["The onsets rest on HSE06's gap, which is too narrow in such halides, and leave out excitons, which lower a real edge and so take back part of that error. In our tests on five, that gap lay from 1.5 eV under the measured edge of absorption to 0.3 above it.", "The remaining notes are on the crystal's structure and ground state.", "r²SCAN+rVV10 puts Cu's and Ag's filled d levels too high, so such a compound's gap is typically 1 to 2 eV too narrow, and can close."], "caution": "Some of these results are doubtful; see the notes after them.", "structure": {"cell": {"a": 4.522, "b": 18.629, "c": 13.084}, "sites": [["Rb", "4a", 0, 0.1141, 0], ["Rb", "4a", 0, 0.1167, 0.3808], ["Ag", "4a", 0, 0.4903, 0.2119], ["Ba", "4a", 0, 0.2007, 0.6871], ["Cl", "4a", 0, 0.0413, 0.6309], ["Cl", "4a", 0, 0.296, 0.0313], ["Cl", "4a", 0, 0.2983, 0.3418], ["Cl", "4a", 0, 0.3634, 0.6863], ["Cl", "4a", 0, 0.4932, 0.4048]], "relaxed_in": "r²SCAN+rVV10", "starting_structure": "a calculated one from the Alexandria database"}, "values": {"refractive_index_at_long_wavelengths": 1.68, "electronic_permittivity": 2.84, "refractive_index_at_589_nm": 1.71, "refractive_index_at_589_nm_by_polarisation": {"along a": 1.72, "along b": 1.7, "along c": 1.7}, "birefringence_at_long_wavelengths": 0.02, "birefringence_at_589_nm": 0.023, "abbe_number": 41, "onset_of_direct_absorption_at_1_per_μm_eV": 4.62, "onset_above_band_gap_eV": 0.05, "onset_of_direct_absorption_at_10_per_μm_eV": 6.63, "direct_absorption_at_589_nm_per_μm": 0, "efficiency_of_an_ideal_solar_cell_0.5_μm_thick_by_direct_absorption_percent": 0.0}, "ground_state": {"method": "r²SCAN+rVV10", "program": "dft", "energy_above_hull_meV_per_atom": 46, "magnetic_order": "none"}, "notes_on_the_results": {"notes": ["Every transition is moved up by 1.02 eV, which makes the least direct gap 4.57 eV, as in HSE06. That is also its band gap.", "The transition across r²SCAN+rVV10's least direct gap, at Γ, is allowed: its Kane energy 2|p|²/m is 1.80 eV, as a mean over polarisations (3.6 along a, 0.00 along b and 1.8 along c). That is summed over the 2 transitions within about 0.03 eV of the lowest.", "Some polarisation reaches 1 per μm at 4.60 eV, and at 5.20 eV all of them do, a spread of 0.60 eV. By axis, it is first reached at 4.61 eV along a, 5.20 eV along b and 4.60 eV along c.", "Up to 12 eV, the mean ε₂, smoothed by 0.1 eV, has a peak of 3.6 at 10.3 eV.", "Spin–orbit coupling, which is left out, narrows the band gap by 0.08 eV, and may move the onsets by as much."]}, "run_times": {"this_property": ["HSE06 single point with band energies (18 atoms, 10 k-points, bands at 4 k-points): 43 s on 16 vCPUs (Intel Xeon).", "r²SCAN+rVV10 single point with independent-particle optics (18 atoms, 48 k-points, 24-point k-mesh for the optics, 188 bands, k·p interpolation between the k-points): 3.8 min on 4 vCPUs (Intel Xeon).", "r²SCAN+rVV10 single point with independent-particle optics (18 atoms, 48 k-points, 1 k-point for the optics, 57 empty bands): 2.1 min on 4 vCPUs (Intel Xeon).", "Together these used 35 vCPU-minutes."]}}